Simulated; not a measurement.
{"formula": "Be2PN3", "space_group": "Cmc2_1", "property": "band gap", "method": {"name": "HSE06, without phonons or spin–orbit coupling, but for the values that name the coupling", "program": "dft"}, "notes": ["HSE06's band edges were sought on its k-mesh, at points where the ground state's bands lie at or near their edges, and where its own levels pointed to a narrower gap. So a place that symmetry doesn't fix is usually taken from those bands, and is only rough.", "Coordinates of k are in the reciprocal axes of the conventional cell."], "values": {"band_gap_eV": 6.33, "gap_type": "indirect", "valence_top_at": "near k = (0, 0.67, 0)", "conduction_bottom_at": "Γ", "least_direct_gap_eV": 6.48, "least_direct_gap_at": "Γ", "band_gap_with_spin_orbit_eV": 6.33}, "structure": {"cell": {"a": 8.428, "b": 4.873, "c": 4.564}, "sites": [["Be", "8b", 0.1714, 0.1613, 0], ["P", "4a", 0, 0.3236, 0.484], ["N", "4a", 0, 0.3509, 0.8554], ["N", "8b", 0.16, 0.1733, 0.3794]], "relaxed_in": "r²SCAN", "starting_structure": "a calculated one, made by putting other elements into a structure from the Materials Project or the Crystallography Open Database and relaxing it with the learned potential PET-OMat"}, "ground_state": {"method": "r²SCAN", "program": "dft", "energy_above_hull_meV_per_atom": 0, "band_gap_eV": 5.53, "magnetic_order": "none"}, "notes_on_the_results": {"notes": ["Spin–orbit coupling doesn't change the gap in r²SCAN on this structure, and so is taken not to change HSE06's."], "on_the_method": {"known_error": "In our tests on 19 crystals other than halides to which it gave over 6 eV, HSE06 missed the measured gap, mostly an edge of absorption, by 0.65 eV on average, and was usually too narrow."}}, "run_times": {"this_property": ["HSE06 single point with band energies (12 atoms, 64 k-points, bands at 4 k-points): 13 s on 16 vCPUs (AMD EPYC).", "r²SCAN+SOC single point with band energies (12 atoms, 90 k-points, with a search for the band edges): 47 s on 16 vCPUs (AMD EPYC).", "Together these used 16 vCPU-minutes.", "Of these, the runs added for a study of the band edges with spin–orbit coupling used 13 vCPU-minutes."]}}